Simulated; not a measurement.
{"material": "amorphous SiO₂/largely crystalline HfO₂ with an oxide layer of 75% Ce and 25% Tc", "family": "dipole layers between amorphous silica and largely crystalline hafnia", "design": {"dopant": "Ce", "codopant": "Tc", "share": 25}, "added_cations_1e14_per_cm2": {"Ce": 5.44, "Tc": 1.81}, "method": "Learned potentials made this structure. NEP89 quenched the two films, and PET-MAD relaxed them, and then, with every mass set to 25 u, melted the middle of the stack at 5000 K, held it at 3200 K for 4.5 ps, cooled it to 1400 K in 9 ps and then to 100 K, and relaxed it. r²SCAN at 500 eV (PAW, Γ point, dipole correction) then relaxed it for up to 12 steps, towards 0.12 eV/Å. Atoms tagged 0 stayed where the potentials put them, and those tagged 2 moved as one body. The undoped stacks' and crystalline oxides' values were calculated beforehand in the DFT code, with the same PAW files. A threshold shift is the vacuum step of a blank, which is the same stack with a layer of HfO₂, less this stack's. In trials with Tc alone, no chain of bonds joined the silica to the hafnia in 8 of 11 cells. The shift of such a cell is that of two separate faces with the oxide between them, and not of a bonded gate stack.", "check_against_measurements": "This method missed its check: for six elements, differences between mean shifts were 0.32 V off, where 0.25 was allowed and predicting no change gives 0.44. That supports a large change's direction, and not its size. The other quantities are unchecked. No measured shift was compared for Ce. No measured shift was compared for Tc.", "limits": "There is no silicon channel, gate metal or fixed charge, and the layer was put at the interface by hand. The potentials have no explicit long-range electrostatics. PET-MAD's energies favour large dipoles more than r²SCAN's do, so it probably exaggerates differences between layers. The slab's free faces can set its gap. The melt's height is fixed by an assumed volume for each oxide, which the added thickness mostly repeats.", "note": "This is one small glass. Its step scatters from glass to glass by 0.6 to 1.2 V, depending on the layer, so only the mean of many is a prediction. A state's shares are as the DFT code divides it among the atoms, and another division would give other shares.", "zero_of_the_shifts": "The blank only adds HfO₂ to HfO₂, which should shift nothing, yet its vacuum step lies 0.26 ± 0.05 V from that of the stack with no layer, for an unknown cause. So the zero of these shifts is unsure by about that much, and those from the blank were mostly more negative than the measured ones.", "threshold_shift_of_all_cells_V": {"mean": -0.52, "standard_error": 0.061, "cells": 114, "mean_from_the_stack_with_no_layer": -0.253}, "r2SCAN": {"vacuum_step_hafnia_less_silica_eV": -1.079, "slab_gap_eV": 1.679, "highest_filled_state_shares": {"Si": 0.01, "O": 0.94, "Hf": 0.03, "Ce": 0.02, "Tc": 0.0}, "lowest_empty_state_shares": {"Si": 0.0, "O": 0.11, "Hf": 0.0, "Ce": 0.81, "Tc": 0.08}, "threshold_shift_V": -0.615, "largest_force_left_eV_per_angstrom": 0.104, "dopants": {"Ce": {"effective_coordination_number": 4.96, "oxygen_bond_angstrom": 2.223, "share_of_its_oxygens_on_Si": 0.34, "share_of_its_oxygens_on_Hf": 0.59}, "Tc": {"effective_coordination_number": 3.93, "oxygen_bond_angstrom": 1.738, "share_of_its_oxygens_on_Si": 0.11, "share_of_its_oxygens_on_Hf": 0.22}}, "Si_O_Si_bridges": 41, "oxygens_on_one_Si": 14, "O_O_bonds": 0}, "structure_from_the_learned_potentials": {"cell_angstrom": [10.5, 10.5, 30.0], "elements": "Si O O O O O Si O O O O O Si Si O Si O O O Si O O O Si O Si Si Si O O Si Si O Si Si Si O O O Si Si O Si O O Si O O O O O Si O Si O O O O Si O Si O Si O O O O O O O O O O O O O O O Hf Hf O O O O O Hf Hf Hf Hf O O O O O O O Hf O Hf Hf O Hf O Hf Hf O O O O O Hf O O O O O O Hf O O O Hf O O Hf Hf O Hf O O Hf O Hf Hf O Hf O O O O O O Hf Hf O O O Ce O O O O Ce Tc O O O O O O Tc Ce Ce O Ce O O O Ce O O", "tags": "110111110011111110000100100001110110001000001000001010101010001011100111111222121221212111212211212222212221112112122112121111122212212211122211111111111111111111111111111", "positions_angstrom": [[7.895, 4.329, 12.244], [7.42, 5.322, 17.265], [5.498, 1.942, 7.677], [6.301, 0.549, 10.824], [9.206, 4.397, 11.215], [8.031, 9.029, 11.127], [1.983, 6.189, 9.293], [1.418, 6.166, 13.008], [8.62, 5.064, 6.577], [3.021, 6.167, 7.883], [0.246, 1.866, 9.876], [9.854, 6.906, 10.845], [6.494, 9.43, 10.721], [6.252, 1.674, 12.043], [2.958, 2.337, 14.075], [4.75, 5.66, 14.755], [4.236, 6.364, 16.117], [2.45, 4.68, 5.674], [6.457, 4.384, 7.906], [3.416, 8.642, 6.138], [3.221, 0.674, 7.317], [8.478, 5.749, 9.005], [1.993, 8.897, 6.934], [6.089, 3.212, 6.855], [5.697, 8.623, 11.885], [8.752, 9.887, 7.199], [2.376, 6.126, 6.368], [6.188, 8.374, 7.689], [5.011, 3.895, 5.851], [3.232, 1.598, 9.65], [1.731, 1.194, 10.297], [3.171, 2.553, 12.494], [9.232, 0.253, 5.9], [9.671, 5.488, 10.106], [0.312, 7.177, 13.664], [0.744, 7.982, 7.461], [3.233, 3.182, 7.67], [9.786, 8.64, 7.372], [1.144, 7.616, 9.0], [7.53, 5.58, 7.693], [8.826, 3.444, 6.478], [0.48, 1.343, 7.517], [0.002, 1.269, 5.958], [3.533, 9.895, 5.108], [0.691, 5.158, 9.431], [3.462, 3.5, 6.07], [7.404, 2.807, 6.007], [4.726, 8.61, 7.071], [8.807, 0.345, 8.518], [3.287, 2.171, 5.164], [2.896, 4.096, 12.091], [3.953, 1.818, 8.219], [0.18, 8.514, 12.74], [2.821, 0.724, 5.711], [6.873, 1.017, 13.391], [9.991, 2.781, 5.551], [4.685, 2.098, 12.171], [9.069, 2.975, 8.02], [2.794, 5.689, 12.293], [6.768, 6.92, 7.271], [9.789, 1.638, 8.577], [0.836, 6.633, 6.53], [4.032, 2.609, 15.249], [7.237, 9.408, 7.025], [10.402, 0.191, 16.403], [1.465, 10.118, 10.168], [9.856, 0.491, 12.143], [3.229, 7.18, 5.457], [1.272, 0.677, 5.197], [4.71, 4.046, 14.937], [7.065, 3.028, 11.671], [6.134, 8.786, 9.258], [7.132, 5.782, 12.034], [1.277, 6.544, 19.923], [6.82, 9.32, 17.632], [10.041, 5.316, 24.843], [1.984, 5.322, 24.882], [7.552, 3.574, 23.074], [6.802, 0.396, 15.263], [0.836, 0.066, 24.463], [4.1, 1.878, 21.16], [10.079, 3.566, 22.886], [1.986, 8.815, 24.882], [8.909, 10.461, 19.123], [4.786, 5.328, 24.824], [4.731, 10.473, 20.74], [3.417, 8.82, 23.348], [7.593, 1.671, 18.757], [4.917, 6.999, 20.71], [1.038, 8.353, 17.869], [4.788, 1.827, 24.826], [3.044, 2.597, 16.566], [10.078, 7.068, 22.886], [4.827, 7.072, 22.866], [5.996, 8.734, 20.929], [1.267, 10.475, 14.073], [8.669, 5.324, 23.37], [8.619, 7.41, 16.253], [8.669, 1.824, 23.37], [0.837, 7.068, 24.465], [7.554, 7.076, 23.075], [6.077, 0.076, 24.458], [4.786, 8.825, 24.822], [7.564, 5.434, 19.303], [0.838, 3.567, 24.465], [2.298, 0.068, 23.064], [4.826, 3.571, 22.869], [0.75, 8.994, 20.713], [9.952, 1.982, 14.401], [3.697, 5.297, 21.246], [6.079, 3.575, 24.457], [8.137, 4.152, 13.838], [3.521, 8.717, 21.239], [7.226, 5.325, 24.887], [6.354, 6.164, 14.706], [2.301, 3.571, 23.067], [10.042, 8.824, 24.842], [10.223, 8.661, 16.461], [8.877, 1.813, 21.247], [1.988, 1.817, 24.882], [3.712, 7.158, 19.038], [6.079, 7.075, 24.454], [9.1, 5.297, 20.937], [6.774, 3.394, 19.524], [10.102, 7.181, 20.739], [8.51, 5.342, 15.445], [1.18, 3.988, 18.712], [3.418, 1.82, 23.35], [7.229, 1.827, 24.892], [7.551, 0.077, 23.076], [4.982, 3.722, 20.664], [7.226, 8.827, 24.888], [3.417, 5.323, 23.35], [10.037, 0.158, 20.797], [2.298, 7.071, 23.063], [8.669, 8.826, 23.369], [0.958, 1.57, 20.756], [4.16, 4.201, 18.91], [3.409, 10.162, 19.191], [4.825, 0.074, 22.869], [10.046, 1.817, 24.839], [10.077, 0.064, 22.883], [2.214, 8.474, 19.465], [7.461, 8.943, 19.557], [6.498, 0.405, 19.921], [2.788, 6.268, 10.712], [4.796, 1.594, 18.34], [0.051, 3.369, 20.544], [6.36, 8.952, 14.945], [4.028, 6.092, 13.319], [7.767, 1.473, 16.761], [6.232, 5.42, 20.883], [2.632, 5.326, 18.284], [3.298, 1.015, 17.691], [8.795, 7.255, 19.234], [6.329, 7.078, 19.033], [8.786, 8.872, 21.27], [9.324, 6.526, 13.847], [9.336, 2.721, 18.716], [2.001, 1.684, 11.808], [10.162, 0.373, 13.832], [10.232, 8.963, 10.743], [7.196, 7.636, 13.032], [8.878, 9.82, 14.532], [10.357, 2.268, 16.797], [3.353, 10.25, 16.589], [0.776, 7.713, 15.121], [1.682, 1.307, 18.254], [6.275, 7.519, 16.723], [9.959, 4.235, 16.148], [5.138, 1.457, 15.452]]}, "structure_after_r2SCAN": {"cell_angstrom": [10.5, 10.5, 30.0], "elements": "Si O O O O O Si O O O O O Si Si O Si O O O Si O O O Si O Si Si Si O O Si Si O Si Si Si O O O Si Si O Si O O Si O O O O O Si O Si O O O O Si O Si O Si O O O O O O O O O O O O O O O Hf Hf O O O O O Hf Hf Hf Hf O O O O O O O Hf O Hf Hf O Hf O Hf Hf O O O O O Hf O O O O O O Hf O O O Hf O O Hf Hf O Hf O O Hf O Hf Hf O Hf O O O O O O Hf Hf O O O Ce O O O O Ce Tc O O O O O O Tc Ce Ce O Ce O O O Ce O O", "tags": "110111110011111110000100100001110110001000001000001010101010001011100111111222121221212111212211212222212221112112122112121111122212212211122211111111111111111111111111111", "positions_angstrom": [[7.891, 4.226, 12.098], [7.364, 5.089, 17.037], [5.498, 1.942, 7.677], [6.276, 0.491, 10.699], [9.218, 4.282, 11.098], [8.045, 8.982, 11.04], [1.968, 6.154, 9.247], [1.457, 6.0, 12.962], [8.62, 5.064, 6.577], [3.021, 6.167, 7.883], [0.248, 1.866, 9.872], [9.874, 6.822, 10.85], [6.499, 9.38, 10.68], [6.25, 1.598, 11.922], [2.931, 2.342, 13.979], [4.811, 5.471, 14.543], [4.226, 6.162, 15.879], [2.45, 4.68, 5.674], [6.457, 4.384, 7.906], [3.416, 8.642, 6.138], [3.221, 0.674, 7.317], [8.482, 5.77, 8.991], [1.993, 8.897, 6.934], [6.089, 3.212, 6.855], [5.734, 8.571, 11.853], [8.752, 9.887, 7.199], [2.376, 6.126, 6.368], [6.188, 8.374, 7.689], [5.011, 3.895, 5.851], [3.226, 1.598, 9.643], [1.718, 1.148, 10.239], [3.162, 2.449, 12.389], [9.232, 0.253, 5.9], [9.679, 5.436, 10.059], [0.351, 7.038, 13.571], [0.744, 7.982, 7.461], [3.233, 3.182, 7.67], [9.786, 8.64, 7.372], [1.127, 7.583, 8.991], [7.53, 5.58, 7.693], [8.826, 3.444, 6.478], [0.48, 1.343, 7.517], [0.002, 1.269, 5.958], [3.533, 9.895, 5.108], [0.684, 5.119, 9.358], [3.462, 3.5, 6.07], [7.404, 2.807, 6.007], [4.726, 8.61, 7.071], [8.807, 0.345, 8.518], [3.287, 2.171, 5.164], [2.866, 3.958, 11.881], [3.953, 1.818, 8.219], [0.301, 8.396, 12.676], [2.821, 0.724, 5.711], [6.941, 0.908, 13.215], [9.991, 2.781, 5.551], [4.686, 1.992, 12.123], [9.069, 2.975, 8.02], [2.796, 5.54, 12.172], [6.768, 6.92, 7.271], [9.789, 1.638, 8.577], [0.836, 6.633, 6.53], [4.105, 2.489, 15.076], [7.237, 9.408, 7.025], [10.391, 0.132, 16.165], [1.43, 10.088, 10.013], [9.86, 0.362, 12.1], [3.229, 7.18, 5.457], [1.272, 0.677, 5.197], [4.878, 3.866, 14.737], [7.034, 2.954, 11.513], [6.111, 8.717, 9.25], [7.147, 5.68, 11.892], [1.072, 6.29, 19.537], [6.661, 9.174, 17.434], [9.85, 5.035, 24.577], [1.793, 5.04, 24.616], [7.361, 3.292, 22.808], [6.797, 0.22, 15.054], [0.645, -0.215, 24.197], [3.931, 1.599, 20.875], [9.887, 3.284, 22.619], [1.794, 8.534, 24.616], [8.76, 10.218, 18.85], [4.594, 5.046, 24.558], [4.588, 10.202, 20.495], [3.225, 8.539, 23.081], [7.372, 1.4, 18.532], [4.729, 6.721, 20.438], [0.818, 8.38, 17.708], [4.596, 1.546, 24.559], [3.203, 2.505, 16.444], [9.887, 6.786, 22.62], [4.636, 6.791, 22.599], [5.813, 8.444, 20.685], [1.297, 10.424, 13.987], [8.478, 5.042, 23.104], [8.512, 7.27, 16.037], [8.477, 1.542, 23.104], [0.645, 6.787, 24.198], [7.363, 6.794, 22.808], [5.886, -0.206, 24.191], [4.594, 8.544, 24.555], [7.399, 5.164, 19.066], [0.646, 3.286, 24.198], [2.107, -0.214, 22.798], [4.635, 3.29, 22.603], [0.594, 8.7, 20.496], [9.945, 1.936, 14.295], [3.501, 5.03, 20.981], [5.887, 3.293, 24.191], [8.139, 4.015, 13.684], [3.339, 8.457, 20.964], [7.034, 5.044, 24.621], [6.382, 6.023, 14.513], [2.109, 3.29, 22.801], [9.85, 8.542, 24.576], [10.066, 8.588, 16.248], [8.718, 1.533, 20.98], [1.796, 1.536, 24.616], [3.514, 6.883, 18.758], [5.887, 6.794, 24.188], [8.941, 5.021, 20.66], [6.582, 3.137, 19.304], [9.943, 6.924, 20.463], [8.494, 5.21, 15.276], [0.999, 3.648, 18.43], [3.226, 1.539, 23.084], [7.037, 1.546, 24.626], [7.359, -0.204, 22.809], [4.807, 3.454, 20.423], [7.034, 8.545, 24.622], [3.225, 5.041, 23.084], [9.873, -0.131, 20.534], [2.106, 6.789, 22.796], [8.477, 8.545, 23.102], [0.767, 1.272, 20.38], [3.97, 3.926, 18.679], [3.365, 9.879, 18.862], [4.634, -0.208, 22.602], [9.854, 1.536, 24.572], [9.885, -0.218, 22.617], [2.072, 8.251, 19.22], [7.295, 8.68, 19.345], [6.398, 0.136, 19.803], [2.783, 6.214, 10.65], [4.937, 1.228, 18.03], [-0.156, 3.099, 20.319], [6.34, 8.782, 14.717], [4.076, 5.892, 13.133], [7.722, 1.28, 16.544], [6.05, 5.163, 20.636], [2.454, 5.047, 18.002], [3.341, 0.808, 17.418], [8.621, 7.002, 18.987], [6.161, 6.824, 18.772], [8.613, 8.6, 21.004], [9.358, 6.389, 13.693], [9.068, 2.581, 18.525], [1.999, 1.517, 11.781], [10.188, 0.314, 13.793], [10.266, 8.892, 10.716], [7.267, 7.54, 12.908], [8.888, 9.67, 14.434], [10.249, 2.183, 16.713], [3.256, 10.136, 16.229], [0.728, 7.553, 15.064], [1.778, 1.18, 18.002], [6.181, 7.349, 16.507], [9.983, 4.167, 16.003], [5.122, 1.257, 15.197]]}, "run_times": ["melt and quench of 2 cells with the learned potential PET-MAD, 64 runs (171 atoms): 2,659 to 7,281 s each on 4 vCPUs (AMD EPYC, Intel Xeon).", "r²SCAN relaxation, 127 runs (171 atoms): 703 to 15,956 s each on 16 vCPUs (AMD EPYC, Intel Xeon).", "HSE06 single point, 4 runs (171 atoms): 905 to 3,491 s each on 16 vCPUs (AMD EPYC, Intel Xeon).", "r²SCAN relaxation, with no result as it passed its time limit: 21,604 s on 16 vCPUs (AMD EPYC)."]}